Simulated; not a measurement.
{"material": "amorphous Hf₈₂Zr₁₈ oxide", "nominal_atomic_percent": {"Hf": 27.33, "O": 66.67, "Zr": 6.0}, "how_its_cells_were_made": "The learned potential PET-MAD-S 1.6 cooled 6 melts of about 100 atoms (starting temperature 4000 to 4400 K) at 89 to 290 K/ps, with its pressure corrected to DFT's, to 45% of their starting temperature, and then to 300 K in a few ps. VASP, in r²SCAN+rVV10 without spin, then relaxed each glass's atoms and volume at 0 K. Springs kept the hot anions from pairing. So fast a quench leaves more disorder than a real glass has, and the composition may really crystallise or unmix.", "cell": "Number 6 of 6. One cell's values scatter about the glass's.", "atoms_in_the_cell": {"Hf": 27, "O": 66, "Zr": 6}, "structure": {"method": "A learned potential's quench, last relaxed in r²SCAN+rVV10 by our DFT code.", "cubic_cell_side_angstrom": 10.56, "positions_angstrom": {"Hf": [[9.88, 7.45, 9.71], [9.61, 8.17, 2.36], [8.06, 0.11, 8.63], [5.75, 5.68, 8.36], [6.83, 8.5, 0.1], [4.72, 2.22, 6.83], [7.03, 9.46, 3.97], [6.16, 0.85, 1.52], [2.01, 3.4, 5.01], [5.37, 9.19, 6.92], [0.97, 10.35, 10.23], [8.88, 4.93, 7.93], [7.43, 6.34, 5.11], [7.68, 5.41, 0.86], [0.66, 6.12, 6.4], [2.14, 9.56, 7.1], [9.95, 2.63, 0.3], [9.55, 4.21, 3.78], [5.8, 3.62, 3.87], [2.49, 2.42, 1.35], [3.78, 0.61, 3.98], [4.19, 10.51, 9.64], [4.07, 6.76, 5.36], [7.48, 1.19, 5.89], [2.6, 4.16, 8.7], [1.69, 8.76, 4.13], [2.49, 7.32, 9.69]], "O": [[3.63, 8.88, 5.72], [10.46, 8.99, 0.7], [7.58, 0.94, 10.49], [6.11, 4.78, 2.21], [4.51, 3.85, 7.97], [3.03, 6.72, 1.16], [3.29, 7.45, 3.61], [3.99, 5.96, 9.52], [5.22, 9.89, 3.12], [3.23, 4.38, 2.46], [5.59, 7.26, 1.37], [8.5, 8.91, 9.38], [0.96, 8.6, 8.89], [9.95, 0.85, 9.58], [4.07, 0.43, 7.57], [0.95, 4.78, 3.93], [6.55, 1.52, 7.9], [2.7, 9.89, 2.81], [0.99, 3.06, 9.41], [9.06, 3.01, 8.89], [6.05, 8.04, 5.14], [1.34, 0.48, 8.1], [0.64, 1.15, 1.32], [0.84, 6.49, 0.15], [8.44, 7.38, 0.88], [1.87, 5.96, 8.17], [2.33, 2.84, 7.0], [9.32, 5.46, 2.25], [7.65, 4.41, 4.32], [8.23, 7.82, 3.86], [4.88, 7.09, 7.19], [0.82, 3.79, 1.29], [9.48, 2.52, 2.64], [6.05, 9.55, 8.91], [6.34, 2.85, 5.74], [9.02, 5.51, 9.82], [5.47, 5.48, 4.85], [0.08, 2.52, 5.09], [9.47, 5.78, 5.33], [8.39, 0.37, 4.34], [9.93, 6.75, 7.8], [6.6, 1.99, 3.07], [5.22, 9.74, 0.67], [1.16, 8.06, 6.0], [3.99, 2.63, 4.89], [5.99, 4.54, 10.29], [2.84, 9.09, 0.22], [3.28, 3.78, 0.01], [5.5, 0.36, 5.41], [1.96, 2.02, 3.41], [8.1, 3.44, 0.64], [1.94, 0.08, 5.21], [3.51, 8.81, 8.42], [2.66, 1.03, 10.38], [0.06, 4.21, 7.07], [7.41, 6.26, 7.04], [2.62, 5.37, 5.71], [7.04, 4.13, 8.03], [0.72, 7.3, 3.0], [6.72, 6.8, 9.67], [4.2, 1.59, 2.23], [7.52, 9.64, 1.96], [9.12, 1.09, 7.07], [10.52, 9.66, 3.46], [7.34, 9.84, 6.71], [5.24, 1.66, 10.34]], "Zr": [[0.03, 1.13, 3.51], [3.99, 8.49, 1.89], [0.18, 2.15, 7.74], [4.48, 5.22, 1.0], [1.43, 5.58, 2.01], [6.84, 2.81, 9.59]]}}, "density": {"method": "The volume that VASP's r²SCAN+rVV10 gave after the learned potential's quench.", "known_error": "It was 4% from the measured density (root mean square) in 45 oxide glasses and dense films.", "g_per_cm3": 9.06}, "thermal_conductivity": {"method": "Calculated by the harmonic theory of Allen and Feldman, in r²SCAN+rVV10 without spin, by our plane-wave PAW DFT code. That relaxed the cell's atoms again at its volume, to 0.003 eV/Å, and found its force constants by perturbation theory, at 500 eV and Γ. They were interpolated to 4×4×4 wavevectors, with the long-ranged forces of the Born charges. A mode's diffusivity sums its couplings to the others by the heat flux, and we gave that sum's delta function a Gaussian's standard deviation of 1.2 meV, which is four spacings of the lower half of the modes. The modes have Bose–Einstein statistics, and the structure is frozen at every temperature. Anharmonicity, the long free paths of sound waves, any electrons' heat and a film's interfaces are left out.", "known_error": "It usually reads low, and it failed its check on films. For about 55 bulk oxide glasses at room temperature, it gave a median 0.8 of the measured value, and 0.65 to 1.1 for eight in ten. About a quarter of those were measured as diffusivities, which we multiplied by our own heat capacities. For 19 oxide and nitride films the median was 0.8 too, but that range was 0.5 to 1.6, and it predicted the changes between one laboratory's films no better than assuming none. In–Zn and In–Ga–Zn oxides read 0.45 to 0.75, and no oxide of Hf or Zr could be checked. Other temperatures are nearly unchecked, and the cold values can be much lower still, as Si₃N₄'s was at 100 K.", "cautions": ["Some of these results are doubtful; see the notes after them."], "at_300_k_w_per_m_k": 0.914, "along_x_y_and_z_at_300_k_w_per_m_k": [0.94, 0.917, 0.886], "by_temperature_w_per_m_k": {"100 K": 0.432, "150 K": 0.61, "200 K": 0.746, "250 K": 0.844, "300 K": 0.914, "400 K": 1.0, "500 K": 1.05, "600 K": 1.08}, "notes_on_the_results": {"cautions": ["In this cell, some interpolated modes away from Γ are imaginary, and are left out."]}}, "dielectric_response": {"method": "Perturbation theory in r²SCAN+rVV10 by our DFT code, on a shifted 2×2×2 mesh, with the ions' part from the harmonic modes at Γ. One soft mode can dominate that part in a cell.", "known_error": "These weren't themselves checked against measurements. In 356 oxide cells both constants were a median 2% above those of a method in VASP, whose static constant erred by about 25% against measured oxides. That one was 1.6 to 1.8 times too high for five of nine films with much La or Zr, and only 0.4 to 0.6 of the four highest measured constants, those of Nb₂O₅, SrTa₂O₆, LaLuO₃ and a bismuth borate.", "electronic_dielectric_constant": 4.6, "static_dielectric_constant": 24.3, "mean_born_charges_e": {"Hf": 5.03, "O": -2.52, "Zr": 5.11}}, "notes_on_the_results": {"remarks": ["1 of the 6 melts showed Bragg peaks at first, and ended amorphous only when cooled again, faster."]}, "run_times": ["r²SCAN+rVV10 relaxation, perturbation theory with a field and Allen–Feldman sums in our DFT code (99 atoms): 877 s on 16 vCPUs (AMD EPYC)."]}